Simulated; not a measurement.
{"material": "amorphous Zn₃₇Sn₃₄Ga₂₉ oxide", "family": "amorphous oxide semiconductors", "design": {"base": "Zn", "second": "Ga", "second_percent": 29, "third": "Sn", "third_percent": 34, "fourth": null, "fourth_percent": 0}, "nominal_atomic_percent": {"Ga": 11.67, "O": 59.76, "Sn": 13.68, "Zn": 14.89}, "method": "One cell of this glass, which learned potentials quenched from the melt and DFT then relaxed. One cell's values scatter about the glass's. Springs kept the hot anions from pairing. So fast a quench leaves more disorder than a real glass has, and the composition may really crystallise or unmix. VASP then calculated the cells in r²SCAN+rVV10 at one k-point, without spin. A cell counts as relaxed if no force is over 0.15 eV/Å. A learned potential proposes how the ions follow a strain or a field, and directions in which it slides are pinned. That can leave one cell's modulus a fifth too high. The moduli are Voigt's averages, an upper bound. Neighbours are counted within 1.32 times the cation's usual distance to its three nearest anions, and their means are over the cations. The mean bond length averages each kind of bond's median. The formation energy is from the elements' crystals and molecules, whose runs had their own cutoff and k-meshes, with no correction. The electrons' responses are plain r²SCAN's. ε∞ is from our DFT code, by perturbation theory on a 3×3×3 mesh, with the cells as VASP had relaxed them. The ions' part of κ is VASP's, with Born charges from a finite field at one k-point. The spectrum is VASP's, of independent electrons on a 3×3×3 mesh, with the empty bands raised by HSE06's shift. Tauc's line is fitted where α is 30,000 to 200,000 per cm, and no gap is given where it ends well below the cells' lowest transitions. The index is at 633 nm, from our DFT code's ε∞, with that spectrum's dispersion.", "check_against_measurements": {"summary": "Against measurements on dense films and bulk glasses of oxides and oxynitrides, this method's mean error, and its root-mean-square error in a change, were: density 1% low and 5% (45 cases); Young's modulus 18% low and 21% (29 cases); index 1% high and 3% (34 cases); dielectric constant κ 3% low and 37% (76 cases); Tauc gap 13% low and 23% (31 cases, and 1 with no value). Over amorphous materials of all sorts, they were 1% high and 2% for 50 bond lengths, and 1% high and 13% for 53 coordination numbers. No formation energy or thermal conductivity was compared. Those cases had ε∞ from VASP's finite field at one k-point, so the index and κ with our DFT code's ε∞ haven't been compared with measurements.", "properties": {"density": {"bar": "met", "least_change_taken_as_resolved": "12%"}, "Young's modulus": {"bar": "missed, with an error in a change of 21% (23% among films), against a bar of 11% and 64% for predicting no change", "least_change_taken_as_resolved": "26%"}, "refractive index": {"bar": "missed, with an error in a change of 4.1% among films, against a bar of 3.5% and 19% for predicting no change", "least_change_taken_as_resolved": "7%"}, "dielectric constant κ": {"bar": "missed, with an error in a change of 37% (45% among films), against a bar of 15% and 90% for predicting no change", "least_change_taken_as_resolved": "57%"}, "mean bond length": {"bar": "missed, with an error in a change of 2.7% among films, against a bar of 2% and 22% for predicting no change", "least_change_taken_as_resolved": "4%"}, "mean coordination number": {"bar": "missed, with an error in a change of 13% (15% among films), against a bar of 10% and 69% for predicting no change", "least_change_taken_as_resolved": "17%"}}}, "atoms_in_the_cell": {"Ga": 12, "O": 61, "Sn": 14, "Zn": 15}, "density_g_per_cm3": 5.954, "youngs_modulus_gpa": 124.711, "mean_coordination": 4.927, "mean_bond_length_angstrom": 1.988, "formation_energy_ev_per_atom": -1.779, "static_dielectric_constant": 13.224, "refractive_index": 2.069, "bulk_modulus_gpa": 119.938, "shear_modulus_gpa": 47.0, "electronic_dielectric_constant": 4.087, "hse06_gap_between_levels_at_gamma_ev": 2.456, "failures": [], "structure_from_the_learned_potential": {"cubic_cell_side_angstrom": 10.764, "positions_angstrom": {"Ga": [[3.886, 4.89, 8.787], [6.992, 2.994, 5.895], [7.773, 10.099, 5.965], [5.287, 5.728, 0.924], [9.45, 4.163, 4.346], [8.224, 5.938, 2.24], [9.374, 2.152, 9.47], [7.648, 10.009, 9.539], [9.367, 4.803, 7.613], [1.012, 4.453, 9.95], [5.766, 0.375, 7.636], [4.856, 7.465, 3.503]], "O": [[3.863, 8.389, 8.023], [5.742, 7.481, 10.543], [8.402, 2.618, 4.638], [9.666, 6.355, 6.514], [9.136, 1.585, 2.002], [3.951, 0.643, 7.335], [3.93, 6.275, 2.401], [5.603, 4.793, 8.242], [5.785, 10.025, 5.925], [5.752, 1.43, 2.295], [7.724, 4.647, 6.336], [1.372, 6.826, 2.254], [3.637, 8.372, 4.775], [7.214, 10.191, 0.696], [4.93, 3.912, 1.455], [1.497, 10.583, 6.099], [3.82, 5.787, 10.401], [2.937, 3.294, 3.294], [7.54, 2.15, 10.529], [6.542, 6.676, 2.128], [0.44, 1.449, 4.105], [1.551, 9.825, 2.523], [0.153, 9.054, 0.448], [2.521, 1.292, 1.102], [1.885, 4.292, 0.959], [10.434, 3.683, 5.947], [0.511, 8.261, 4.538], [4.908, 2.252, 10.059], [2.635, 3.591, 9.35], [1.55, 8.091, 6.956], [0.409, 4.677, 8.178], [1.79, 10.411, 9.293], [9.267, 0.299, 9.951], [5.831, 6.908, 4.978], [8.311, 4.137, 2.132], [1.06, 6.512, 10.008], [8.974, 5.976, 9.144], [6.324, 2.17, 7.457], [7.428, 0.158, 4.288], [8.123, 8.258, 9.942], [1.875, 5.486, 4.875], [3.254, 8.738, 0.328], [8.705, 5.894, 4.062], [9.467, 7.062, 1.385], [6.747, 5.025, 10.549], [2.132, 2.608, 6.287], [9.584, 0.132, 5.75], [5.437, 2.62, 4.949], [10.623, 1.544, 8.064], [6.73, 7.329, 7.433], [3.596, 0.606, 4.177], [10.18, 8.718, 8.305], [9.446, 9.746, 2.785], [0.073, 4.159, 3.104], [5.709, 10.381, 9.381], [2.929, 5.625, 7.395], [10.511, 3.197, 10.51], [8.489, 8.461, 5.542], [7.621, 10.532, 7.741], [8.473, 3.387, 8.442], [5.404, 9.106, 2.79]], "Sn": [[0.044, 8.315, 2.517], [0.344, 1.557, 6.15], [6.548, 3.323, 9.246], [1.515, 4.451, 6.534], [7.669, 6.569, 5.711], [9.996, 7.511, 10.072], [2.657, 9.928, 7.552], [1.948, 10.157, 0.56], [3.414, 3.024, 0.405], [9.288, 0.784, 3.815], [1.919, 4.975, 2.903], [5.506, 0.045, 3.814], [7.005, 6.569, 9.246], [10.345, 8.247, 6.347]], "Zn": [[9.102, 10.602, 1.071], [3.831, 1.861, 5.795], [2.646, 6.933, 0.757], [7.334, 2.566, 1.732], [6.62, 8.493, 1.302], [2.089, 1.573, 3.082], [4.888, 3.146, 3.206], [10.049, 3.329, 1.568], [5.111, 8.135, 6.402], [2.302, 9.836, 4.342], [10.656, 10.508, 8.737], [2.19, 7.285, 5.233], [2.159, 7.078, 8.484], [4.639, 8.82, 9.78], [5.9, 0.858, 0.309]]}}, "structure_relaxed_by_dft": {"cubic_cell_side_angstrom": 10.751, "positions_angstrom": {"Ga": [[3.891, 4.873, 8.762], [6.997, 2.98, 5.894], [7.753, 10.087, 5.968], [5.268, 5.73, 0.918], [9.435, 4.165, 4.325], [8.195, 5.922, 2.227], [9.365, 2.146, 9.462], [7.644, 10.007, 9.544], [9.367, 4.797, 7.59], [1.019, 4.45, 9.942], [5.751, 0.381, 7.639], [4.848, 7.448, 3.496]], "O": [[3.853, 8.375, 8.018], [5.734, 7.458, 10.547], [8.408, 2.599, 4.641], [9.668, 6.356, 6.493], [9.151, 1.572, 2.0], [3.934, 0.654, 7.341], [3.892, 6.253, 2.405], [5.626, 4.812, 8.24], [5.766, 10.014, 5.927], [5.742, 1.42, 2.283], [7.725, 4.646, 6.316], [1.345, 6.818, 2.23], [3.631, 8.374, 4.765], [7.221, 10.186, 0.712], [4.931, 3.909, 1.448], [1.51, 10.588, 6.082], [3.804, 5.789, 10.371], [2.943, 3.299, 3.294], [7.549, 2.135, 10.513], [6.505, 6.664, 2.148], [0.436, 1.444, 4.098], [1.528, 9.82, 2.518], [0.142, 9.04, 0.447], [2.513, 1.292, 1.097], [1.891, 4.286, 0.957], [10.421, 3.684, 5.937], [0.504, 8.245, 4.528], [4.916, 2.26, 10.04], [2.637, 3.571, 9.329], [1.542, 8.097, 6.951], [0.422, 4.68, 8.166], [1.782, 10.389, 9.288], [9.276, 0.289, 9.942], [5.816, 6.888, 4.978], [8.308, 4.114, 2.157], [1.059, 6.513, 9.994], [8.964, 5.964, 9.128], [6.299, 2.179, 7.456], [7.41, 0.172, 4.293], [8.102, 8.244, 9.936], [1.877, 5.489, 4.862], [3.253, 8.74, 0.349], [8.688, 5.901, 4.049], [9.439, 7.048, 1.373], [6.757, 5.014, 10.552], [2.134, 2.617, 6.274], [9.591, 0.097, 5.752], [5.437, 2.613, 4.94], [10.618, 1.543, 8.052], [6.728, 7.328, 7.427], [3.589, 0.612, 4.166], [10.145, 8.699, 8.293], [9.408, 9.715, 2.794], [0.093, 4.165, 3.1], [5.694, 10.367, 9.386], [2.939, 5.622, 7.371], [10.502, 3.193, 10.502], [8.462, 8.449, 5.525], [7.615, 10.541, 7.746], [8.464, 3.376, 8.413], [5.406, 9.095, 2.784]], "Sn": [[0.027, 8.297, 2.518], [0.347, 1.563, 6.139], [6.557, 3.323, 9.245], [1.512, 4.457, 6.513], [7.657, 6.565, 5.703], [9.98, 7.501, 10.054], [2.651, 9.923, 7.546], [1.931, 10.15, 0.561], [3.415, 3.015, 0.401], [9.275, 0.767, 3.816], [1.939, 4.986, 2.894], [5.493, 0.044, 3.81], [6.997, 6.557, 9.236], [10.321, 8.256, 6.329]], "Zn": [[9.117, 10.579, 1.068], [3.828, 1.868, 5.79], [2.621, 6.936, 0.739], [7.338, 2.544, 1.727], [6.636, 8.484, 1.307], [2.082, 1.586, 3.081], [4.887, 3.14, 3.199], [10.063, 3.317, 1.575], [5.09, 8.113, 6.4], [2.291, 9.83, 4.33], [10.64, 10.487, 8.704], [2.188, 7.283, 5.237], [2.165, 7.07, 8.467], [4.631, 8.796, 9.778], [5.875, 0.841, 0.316]]}}, "run_times": ["r²SCAN response to a field in our DFT code, 4 runs (102 to 104 atoms): 27 to 35 s each on one H100."]}